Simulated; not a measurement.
{"step": "Al(CH3)(Cp)* → Al(CH3)* + (Cp)*", "abbreviations": {"Cp": "cyclopentadienyl, C5H5"}, "face": "γ-TiAl(110)", "about": "Part of a network of reactions for the thermal atomic layer deposition of TiAl on itself. The slab was cut from the crystal at rev-vdW-DF2's lattice (a = 2.808, c = 4.064 Å), and is 8.4 Å thick, with its lowest 57% of atoms held and Al outermost. Its indices are those of the usual four-atom cell, whose a is √2 times that one. In rev-vdW-DF2 it had the lowest surface energy, by only 1 to 3%, of 8 endings of 5 low-index faces that aren't polar, each in its smallest cell, at chemical potentials midway between those of the film's equilibria with its two neighbouring solids. In rev-vdW-DF2's tests of this slab with Cl, CO and an adatom, a finer k-mesh than the energies' moved an energy of adsorption by up to 0.02 eV (1.3%), a wider cell (where the site was the same) by 0.02 eV (1.4%), and more held layers by 0.09 eV (6.0%), where the percentages are of those energies' mean size. The film is taken to be this form of the crystal, though it may grow in another, or be amorphous. The clean slab has no moment in rev-vdW-DF2, but r²SCAN+rVV10 has a magnetic state that is 5 meV an atom lower, which isn't used.", "method": "Plane-wave PAW DFT in our DFT code. rev-vdW-DF2 made the structures and vibrations, from starts that learned potentials proposed, and r²SCAN+rVV10, optB88-vdW and RPBE are single points on those structures. optB88-vdW is close kin to rev-vdW-DF2, so their agreement shows little, and RPBE has no dispersion, so it binds large fragments too weakly. A star marks what is adsorbed. Each fragment is alone in its cell on a clean face, where a film that grows is crowded and rough. Energies are electronic, with no zero-point energy unless they say so. The slab is Al48Ti36, with its lowest 48 atoms held, in a cell of 1.37 nm² by 25 Å, with a dipole correction. Its k-mesh is 2×2 shifted for structures and 3×3 for energies, which are extrapolated from a Gaussian smearing of 0.2 eV. Each energy had a search for lower electronic states. rev-vdW-DF2's also tested for a magnet, and the other methods have spin only where it found one. Wavenumbers are with the slab held still, so by the reduced mass the stretch of a bond to one of its atoms is too low, by up to about half where that atom is much the lighter. Reactants and products are each at their lowest found, and apart, from runs that aren't among those timed here. Atoms count as bonded within 1.22 times the sum of their covalent radii plus 0.1 Å, and hollows of different stacking aren't told apart.", "search": "The learned potential PET-MAD began 32 scans, and refined the lowest, which it also tried at 24 other places. Another learned potential climbed from 32 copies of the lowest tops. DFT tried 3 of the lowest paths, and a lower one may exist. Moves between sites and conformers are taken to be faster than the step. One calculator jumped between all these structures, which is the likely cause of any warning on its trajectory's energy.", "known_errors": ["Against 15 barriers of small molecules on Ru, Rh, Ir and NiAl, derived from measurements (three are those of functionals that match molecular beams, one of them RPBE), the mean absolute error was 0.41 eV (46% of the mean size) in rev-vdW-DF2, 0.50 (55%) in r²SCAN+rVV10, 0.35 (39%) in optB88-vdW and 0.16 (18%) in RPBE. On average rev-vdW-DF2 put the 7 from the gas 0.56 eV (77%) too low, the 5 splittings on the surface 0.29 eV (31%) too low and the 3 recombinations 0.28 eV (22%) too high. In rev-vdW-DF2, 29 differences between them of over 0.2 eV (0.87 on average) were 58% off, and 86% had the right sign. So rev-vdW-DF2 missed our pass mark (0.2 eV and 25%, with differences under 50% off and 85% right in sign). RPBE met it. Trends between faces are barely tested. No measured case had a halogen, a precursor or a large ligand, or was on Mo or a silicide.", "In all 26 whole reactions that were checked against tabulated enthalpies (of metal halides, carbonyls and RuO₄), all four methods put the way from the gaseous precursor to the film too far uphill, by a mean 1.6 to 1.9 eV a molecule (47% to 57% of the mean size). Their spread doesn't show this error, and how it's shared among the steps is unknown.", "A random 162 steps were searched again on PET-MAD alone, about three times as hard and from another seed. In rev-vdW-DF2 its top was over 0.1 eV lower (about 14% of a typical barrier) in 24, and that much higher in 11. Only 10 of the lower ones were converged saddles that lead to the products, and those were at most 0.5 eV lower.", "As a test of the program alone, VASP made r²SCAN+rVV10 single points on the same structures for 1099 steps of smaller fragments without spin. Its barriers differed from our DFT code's by a mean 0.004 eV (0.6% of their mean size), and by at most 0.03."], "outcome": "The top is a saddle that was converged on DFT's forces, with a negative curvature along its mode. DFT relaxations from its two sides gave the structures before and after it. Those could stop at 0.05 eV/Å, so either may be a shelf and no true minimum.", "reaction_energy_eV": {"rev-vdW-DF2": -0.22, "r²SCAN+rVV10": -0.18, "optB88-vdW": -0.25, "RPBE": -0.36, "range": "0.18 eV, 71% of their mean size (0.07 eV without RPBE)", "signs": "agree"}, "in_rev-vdW-DF2": {"apart": {"Al(CH3)(Cp)*": "Al to 3 Al and 1 Ti; C to 1 Al", "Al(CH3)*": "Al to 4 Al and 1 Ti", "(Cp)*": "C to 1 Al (×2)"}, "along_the_path": {"before": {"eV_against_the_top_on_the_structures_mesh": -0.23, "parting_Al1–C12_Å": 2.4, "bonded": "Al to 4 Al and 1 Ti"}, "top": {"eV_against_the_top_on_the_structures_mesh": 0.0, "parting_Al1–C12_Å": 2.66, "bonded": "Al to 4 Al and 1 Ti"}, "after": {"eV_against_the_top_on_the_structures_mesh": -0.11, "parting_Al1–C12_Å": 3.14, "bonded": "Al to 4 Al and 1 Ti; C to 1 Al (×2)"}}, "at_the_top": {"bonds_to_the_slab_Å": {"Al1–Ti(s)": [2.57], "Al1–Al(s)": [2.83, 2.84, 2.88, 2.88]}, "own_bonds_Å": {"Al1–C2": 1.99, "C6–C8": 1.41, "C8–C10": 1.42, "C10–C12": 1.45, "C6–C14": 1.41, "C12–C14": 1.42}, "bader_charge_e": -0.63, "bader_charges_e": {"Al1": 0.77, "C2": -0.71, "C6": -0.06, "C8": -0.1, "C10": -0.29, "C12": -0.29, "C14": -0.1}, "work_function_eV": {"clean": 4.29, "with_it": 4.21}, "d_band_centre_of_the_bonded_atoms_when_clean_eV": 1.13, "largest_move_of_a_slab_atom_Å": 0.25, "wavenumbers_cm-1": "60i 22 41 61 119 124 136 170 177 182 188 256 553 579 591 626 669 706 723 743 802 817 829 860 979 1018 1057 1061 1110 1184 1241 1322 1337 1393 1399 1413 1427 2919 2980 3010 3097 3101 3110 3121 3129", "structure_Å": "Al1 0.00 0.00 1.28; C2 1.01 0.00 3.00; H3 0.39 0.02 3.90; H4 1.69 0.87 3.04; H5 1.65 -0.89 3.06; C6 -4.27 0.01 2.66; H7 -5.36 0.01 2.64; C8 -3.45 1.15 2.68; H9 -3.79 2.19 2.69; C10 -2.09 0.74 2.76; H11 -1.28 1.38 3.10; C12 -2.09 -0.71 2.76; H13 -1.28 -1.35 3.10; C14 -3.45 -1.13 2.68; H15 -3.79 -2.16 2.70; Ti(s) -0.09 0.01 -1.29; Al(s) -2.20 -1.39 0.16; Al(s) 2.15 -1.37 -0.06; Al(s) -2.20 1.41 0.17; Al(s) 2.14 1.39 -0.06"}}, "run_times": ["a search for a fragment's poses with the learned potential PET-MAD (99 atoms): 1,123 s on 16 vCPUs (AMD EPYC).", "a search for a step's saddles with the learned potential PET-MAD (99 atoms): 1,334 s on 16 vCPUs (AMD EPYC).", "rev-vdW-DF2 search for a saddle and its ends in our DFT code, with the learned potential PET-MAD choosing the steps, 2 runs (99 atoms): 349 to 1,501 s each on 16 vCPUs (AMD EPYC, Intel Xeon).", "rev-vdW-DF2 relaxation of a slab in our DFT code (84 atoms): 24 s on 16 vCPUs (AMD EPYC).", "rev-vdW-DF2 single point on a slab in our DFT code, with a search for lower electronic states, 3 runs (84 to 99 atoms): 22 to 470 s each on 16 vCPUs (AMD EPYC).", "r²SCAN+rVV10 single point on a slab in our DFT code, with a search for lower electronic states, 2 runs (84 to 99 atoms): 85 to 208 s each on 16 vCPUs (AMD EPYC, Intel Xeon).", "optB88-vdW single point on a slab in our DFT code, with a search for lower electronic states, 2 runs (84 to 99 atoms): 35 to 45 s each on 16 vCPUs (AMD EPYC).", "RPBE single point on a slab in our DFT code, with a search for lower electronic states, 2 runs (84 to 99 atoms): 26 to 45 s each on 16 vCPUs (AMD EPYC, Intel Xeon).", "searches for saddles and their ends with a learned potential, and not DFT (99 atoms): 8 s on one shared H100.", "rev-vdW-DF2 force constants of an adsorbate by finite differences in our DFT code, 3 runs (99 atoms): 421 to 527 s each on 16 vCPUs (AMD EPYC, Intel Xeon)."]}